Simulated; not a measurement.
{"formula": "EuAu3(CN)6·3H2O", "space_group": "P6_3/mcm", "property": "magnetic ordering temperature, exchange couplings and magnons", "method": {"name": "r²SCAN+U (U = 5.4 eV on Eu) linear response, with a classical Monte Carlo", "program": "The DFT code and UppASD 6.0.2", "known_error": "Our tests had too few crystals with such spins to give its error."}, "notes": ["These values belong to the calculated collinear order, which may well not be the real one, and another order would have others.", "The spins are turned slightly, with all the electrons free to relax, and the energy is mapped on E = −Σ J e·e over pairs of unit vectors, so a positive J favours parallel spins.", "The response is on a k-mesh of 30 points, with 1012 empty bands and a smearing of 0.1 eV.", "The values leave out spin–orbit coupling.", "The remaining notes are on the crystal's structure and ground state.", "r²SCAN can make the volume of a compound of divalent Eu 5% too small. It also binds trivalent Eu too weakly, by about 0.6 eV for each Eu atom beyond its usual error, in our test against measurement."], "caution": "Some of these results are doubtful; see the notes after them.", "values": {"curie_temperature_K": null}, "structure": {"cell": {"a": 6.277, "c": 19.092}, "sites": [["Eu", "2a", 0, 0, 0.25], ["Au", "6f", 0.5, 0, 0], ["C", "12k", 0.361, 0, 0.0932], ["O", "6g", 0.6173, 0, 0.25], ["N", "12k", 0.2767, 0, 0.1473], ["H", "12k", 0.4755, 0, 0.7093]], "relaxed_in": "r²SCAN+rVV10", "starting_structure": "a measured one from the Crystallography Open Database"}, "ground_state": {"method": "r²SCAN+rVV10", "program": "dft", "energy_above_hull_meV_per_atom": 274, "magnetic_order": "ferromagnetic", "kind_of_order_is_decided_in_this_method": false}, "notes_on_the_results": {"notes": ["In this calculation it has a gap of only 0.06 eV. That is judged on a k-mesh, between whose points so narrow a gap may close. Its spins are Eu 6.09 μB, with what they induce around them. Its k-mesh is coarser than usual, since the response on the usual one is too large for what a run is given here, so the couplings are less well converged.", "No coupling reaches 0.01 meV, so its spins are as good as free, and there are no values.", "In our tests this response put near neighbours' couplings up to about 4 meV too far in favour of the order that it started from. With couplings as weak as these, that can decide whether the order is stable, and raise its temperature and its magnons' energies and speeds.", "The remaining notes are on the crystal's structure and ground state.", "Its volume ends 7% smaller than in the measured structure from which it began.", "Its Eu has a moment of about 6 μB, which marks it as trivalent, or nearly so. The real trivalent ion has no moment in its ground state, since its orbital moment, which is left out here, cancels its spin. r²SCAN+rVV10 also puts its one empty majority-spin 4f level at or just above the Fermi level, which closes any real gap or makes it far too narrow.", "The magnetic order is undecided, since the lowest states are too close to rank with confidence.", "A distortion to a lower symmetry shifts atoms by up to 0.02 Å, which is averaged out in the structure that is given.", "The ground state's Fermi level lies about 0.2 eV below a gap of about 1.7 eV, with 2 holes between them for every 50 atoms. A functional without exact exchange, or a high symmetry, can spread out a carrier that the real crystal traps. r²SCAN puts europium's filled 4f states too high, which often closes a gap, and then makes its magnetic order unreliable. In that functional the crystal's electrons nearly fill whole bands, so the real one may well be a semiconductor.", "r²SCAN+rVV10 can choose the wrong magnetic order in a metal."]}, "run_times": {"this_property": ["r²SCAN+U single point (100 atoms, 12 k-points, spin-polarised, light settings): 32 s on 16 vCPUs (AMD EPYC).", "r²SCAN+U single point with exchange couplings, out of memory (100 atoms, 72 k-points, spin-polarised): 32 s on 16 vCPUs (AMD EPYC).", "r²SCAN+U single point with exchange couplings, out of memory (100 atoms, 48 k-points, spin-polarised): 7 s on 32 vCPUs (Intel Xeon).", "r²SCAN+U single point with exchange couplings (100 atoms, 30 k-points, spin-polarised): 52 min on 32 vCPUs (Intel Xeon).", "Together these used 28 vCPU-hours."]}}